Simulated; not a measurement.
{"formula": "BaLa2Te4", "space_group": "Pnma", "property": "vacancy", "of": {"defect": "La vacancy", "site": ["La", "4c", 0.4392, 0.25, 0.894], "charge": 0}, "method": {"name": "r²SCAN+rVV10 supercell, relaxed in a fixed cell", "program": "dft", "known_error": "In 25 pure metals the vacancy's energy was 0.3 eV from the measured one on average and up to 1.1 eV off, and five vacancies other than O's in compounds with a gap were 0.2 to 1.1 eV too low; no alloy or metallic compound was checked, and of magnetic compounds only two oxides, whose O vacancies were 0.3 and 0.9 eV too high."}, "notes": ["Those differ slightly, which adds to the error of any difference between the runs, and can by itself fail a check.", "It is in a supercell of 84 atoms that repeats every 13.2 Å.", "In the compound the chemical potential of La is at most its element's, and wherever it is lower, the vacancy costs less by as much.", "Only the neutral defect was calculated, though in a crystal with a gap a charged one may cost less.", "An element's sites are numbered in the order in which the structure lists them.", "The values leave out spin–orbit coupling.", "The remaining notes are on the crystal's structure and ground state.", "Without spin–orbit coupling, a narrow gap in r²SCAN+rVV10 of a compound of Sb, Te, Hg or Tl can be too wide as well as too narrow.", "With spin–orbit coupling a gap in r²SCAN+rVV10 is usually too narrow, so it needn't be nearer the real one than the gap without."], "caution": "The crystal's structure or ground state is in some doubt; see the notes after the results.", "structure": {"cell": {"a": 13.235, "b": 4.724, "c": 16.796}, "sites": [["Ba", "4c", 0.2355, 0.25, 0.1588], ["La", "4c", 0.3923, 0.25, 0.4013], ["La", "4c", 0.4392, 0.25, 0.894], ["Te", "4c", 0.1558, 0.25, 0.5103], ["Te", "4c", 0.2274, 0.25, 0.8101], ["Te", "4c", 0.4394, 0.25, 0.5879], ["Te", "4c", 0.495, 0.25, 0.2188]], "relaxed_in": "r²SCAN+rVV10", "starting_structure": "a guess, made by putting other elements into another crystal's structure, and relaxing or resizing it with learned potentials"}, "values": {"formation_energy_with_its_atom_put_in_its_element_eV": 6.71, "the_same_with_no_atom_moved_eV": 7.33, "element_as": "double hcp La (space group P6_3/mmc)", "change_of_net_moment_muB": 1.0}, "ground_state": {"method": "r²SCAN+rVV10", "program": "dft", "energy_above_hull_meV_per_atom": 17, "magnetic_order": "none"}, "notes_on_the_results": {"notes": ["Of the sites that DFT relaxed, the cheapest is La2.", "Relaxing moves the nearest atoms: 6 Te by between 1.48 Å inwards and 0.23 Å outwards. The distances that shorten by 0.4 Å or more, to under 3.6 Å, are 1 Te–Te from 4.39 to 2.78 Å and 1 Te–Te from 4.72 to 3.37 Å.", "The crystal's gap in r²SCAN+rVV10 is 1.15 eV, and the vacancy leaves 1.0 empty states in it, about 0.7 eV above the valence band.", "A learned potential (PET-OMat) gave DFT its first guesses. It also pushed the atoms around this vacancy to look for other minima, and the lowest that it reached in that way led DFT to the form that counts. Such a search can miss a still lower one. Eight further starting structures for DFT had a new bond between two of the vacancy's anions. Those gave no clearly lower form. Also relaxed: La2 from a starting structure with bonded anions, 0.05 eV higher (its largest move is Te's 0.94 Å and its shortest new contact is Te–Te at 2.83 Å); La2 from a starting structure with bonded anions, 0.13 eV higher (its largest move is Te's 2.05 Å and its shortest new contact is Te–Te at 2.79 Å); La1 from a pushed guess, 0.21 eV higher (its largest move is Te's 1.19 Å and its shortest new contact is Te–Te at 2.80 Å); La2 from its first guess, 0.25 eV higher; La1 from its first guess, 0.54 eV higher; La2 from a starting structure with bonded anions, 0.55 eV higher.", "The remaining notes are on the crystal's structure and ground state.", "The crystal lies 17 meV per atom above another structure of this formula, one built by analogy in space group I-42d.", "The ground state's band edges weren't searched for again with spin–orbit coupling, so its gap with that may be too wide."]}, "run_times": {"this_property": ["The learned potential PET-OMat, relaxations of a supercell with a vacancy (83 atoms, 2 defect positions): 57 s on 16 vCPUs (AMD EPYC).", "r²SCAN+rVV10 relaxation in a fixed cell, 23 runs (2 k-points): from 52 s (83 atoms, 4 steps) to 5.8 min (83 atoms, spin-polarised, 15 steps) on 16 vCPUs, summing to 48 min.", "r²SCAN+rVV10 single point, 39 runs: from 17 s (28 atoms, 24 k-points) to 3.8 min (83 atoms, 8 k-points, spin-polarised) on 16 vCPUs, summing to 54 min.", "r²SCAN+rVV10 single point, 3 runs (83 atoms, 2 k-points, spin-polarised): 8.6 to 9.8 min each on 16 vCPUs (AMD EPYC), summing to 28 min.", "Together these used 35 vCPU-hours.", "Its runs, timed or not, include those on the perfect crystal, but not any shared ones behind its element's energy."]}}